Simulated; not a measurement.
{"formula": "AlCrO4", "space_group": "Cmmm", "property": "optical response and colour of a metal", "method": {"name": "r²SCAN+U (U = 1 eV on Cr)", "program": "dft", "known_error": "In our tests on 21 metals, its reflectance near 633 nm missed the measured one by 4 percentage points in the median, but by 19 to 28 in copper, TiN and AuAl₂, and in an earlier test by 38 in VN."}, "notes": ["The spectrum is that of independent particles, without local fields or spin–orbit coupling. The free electrons' damping isn't calculated, but taken as 0.1 eV. The transitions between bands are smeared by 0.1 eV, and their lifetimes, which would smooth peaks and dips, are left out.", "A reflectance is a flat surface's at normal incidence, and the colour is that of its mirror reflection in daylight. They and ε are means over polarisations. The film is free-standing and has that mean ε, and the sunlight is AM1.5G. The sphere is far smaller than the wavelength, and a value for a range is a mean over photon energy. The dip is the lowest clear local minimum from 390 to 750 nm, and its place is only rough.", "These are the figures of the magnetic order that is given, and can change much with that order. The plasma energy and colour can be far off if the moments are false.", "The remaining notes are on the crystal's structure and ground state.", "r²SCAN+U can choose the wrong magnetic order, or give one to a crystal that really has none."], "caution": "Some of these results are doubtful; see the notes after them.", "values": {"unscreened_plasma_energy_of_free_electrons_eV": null, "polarisation_of_plasmon_and_onset": "none, as they are those of the mean ε", "lowest_plasmon_eV": null, "interband_onset_eV": null, "reflectance_percent": {"450 nm": 19, "550 nm": 12, "633 nm": 32, "650 nm": 34}, "permittivity_at_633_nm": {"ε1": 0.11, "ε2": 5.5}, "dip_in_reflectance": {"wavelength_nm": 530, "reflectance_percent": 10}, "interband_ε2": {"0.5 eV": 6.6, "0.75 eV": 13, "1 eV": 11, "1.25 eV": 13, "1.5 eV": 12, "2 eV": 5.0, "3 eV": 4.9, "5 eV": 3.8}, "colour_CIELAB": {"L*": 49, "a*": 27, "b*": -4, "C*": 27}, "sunlight_absorbed_by_an_opaque_piece_percent": 68, "daylight_through_a_10_nm_film_percent": 75, "width_of_hyperbolic_range_eV": 0.0, "absorption_of_a_small_sphere_in_water_um2_per_um3": {"400 to 700 nm": 14, "700 to 1350 nm": 8.9}, "mean_interband_ε2_from_800_to_2500_nm": 12}, "structure": {"cell": {"a": 6.098, "b": 6.255, "c": 2.857}, "sites": [["Al", "2a", 0, 0, 0], ["Cr", "2c", 0.5, 0, 0.5], ["O", "4h", 0.2024, 0, 0.5], ["O", "4i", 0, 0.3034, 0]], "relaxed_in": "r²SCAN+U (U = 1 eV on Cr)", "starting_structure": "a calculated one from the Alexandria database"}, "ground_state": {"method": "r²SCAN+U", "program": "dft", "energy_above_hull_meV_per_atom": 105, "magnetic_order": "ferromagnetic"}, "notes_on_the_results": {"notes": ["In this method it is a semimetal, whose few free carriers depend on how the Fermi level is smeared. Their plasma energy comes out about 1.1 eV (1.1 along a, 1.0 along b and 1.3 along c), which is too rough to count as a value, and the plasmon gets none either.", "Up to 8 eV, the mean ε₂ of the transitions between bands has local peaks of 15 at 1.4 eV, 7.1 at 3.3 eV, 5.3 at 4.5 eV and 5.9 at 5.7 eV. It is already over 1 at 0.3 eV, the lowest energy that is looked at, so no onset is given.", "At 633 nm, by axis, ε is 0.29 + 8.2i along a, −0.61 + 4.5i along b and 0.63 + 3.8i along c. Depending on the polarisation, it reflects 38% along a, 33% along b and 24% along c, a contrast of 14 points.", "Between 0.5 and 5 eV, a small sphere of it in water absorbs with its most prominent peak at 2.01 eV, where its cross-section for each volume is 27 μm² per μm³ and ε is −0.41 + 3.7i for the polarisation that absorbs most. By 5 eV that cross-section has risen further, to 38. The sphere's plasmon needs ε₁ near −3.5 and a small ε₂.", "From 6.78 eV to 7.54 eV, ε₁ is negative for one polarisation and positive for another, and that is the widest of several such stretches. But to count as hyperbolic it has to be larger in size than ε₂ in both, and no such range is 0.05 eV wide. Within that stretch it comes nearest at 7.19 eV, where ε is −0.65 + 5.1i along a, 0.49 + 4.0i along b and −0.49 + 5.1i along c.", "The remaining notes are on the crystal's structure and ground state.", "The crystal comes out as a metal with its U, which suits insulators: a U favours moments, and an order of charges or orbitals that would open a gap can be missed."]}, "run_times": {"this_property": ["r²SCAN+U single point with independent-particle optics (6 atoms, 1,584 k-points, 396-point k-mesh for the optics, 47 bands, k·p interpolation between the k-points, spin-polarised): 44 s on 4 vCPUs (AMD EPYC)."]}}